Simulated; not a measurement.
{"formula": "C20H26N4", "space_group": "P-1", "property": "effective masses", "method": {"name": "r²SCAN+rVV10 without spin–orbit coupling or phonons, as the bare bands' conductivity masses, averaged over each edge's carriers at 300 K", "program": "The DFT code and BoltzTraP2 26.3.1"}, "notes": ["A carrier's mass is the harmonic mean over directions.", "The distance to the next band is the least at one k-point, among the states within 0.1 eV of the edge.", "A density-of-states mass gives the effective density of states at 300 K, and can lie under the conductivity mass where a band isn't parabolic.", "Coordinates of k are in the reciprocal axes of the conventional cell.", "The remaining notes are on the crystal's structure and ground state.", "In a crystal of molecules, the gap in r²SCAN+rVV10 was typically 35 to 45% narrower than by G₀W₀ in our tests."], "structure": {"cell": {"a": 6.785, "b": 7.72, "c": 9.708, "alpha": 67.97, "beta": 90.55, "gamma": 64.77}, "sites": [["C", "2i", 0.0136, 0.3966, 0.3772], ["C", "2i", 0.1092, 0.5123, 0.2821], ["C", "2i", 0.176, 0.0268, 0.1297], ["C", "2i", 0.2488, 0.3811, 0.2208], ["C", "2i", 0.3114, 0.4907, 0.9548], ["C", "2i", 0.3357, 0.0021, 0.2562], ["C", "2i", 0.3676, 0.8164, 0.4033], ["C", "2i", 0.3802, 0.4359, 0.1078], ["C", "2i", 0.4304, 0.5532, 0.8484], ["C", "2i", 0.4377, 0.0368, 0.7855], ["H", "2i", 0.0155, 0.0518, 0.1619], ["H", "2i", 0.0817, 0.67, 0.258], ["H", "2i", 0.1063, 0.5581, 0.5544], ["H", "2i", 0.163, 0.4859, 0.9182], ["H", "2i", 0.1484, 0.1606, 0.0239], ["H", "2i", 0.2104, 0.8392, 0.4395], ["H", "2i", 0.2459, 0.8845, 0.1091], ["H", "2i", 0.329, 0.0393, 0.7001], ["H", "2i", 0.3614, 0.1912, 0.7888], ["H", "2i", 0.3725, 0.5993, 0.7297], ["H", "2i", 0.439, 0.6734, 0.3838], ["H", "2i", 0.4493, 0.9207, 0.8963], ["H", "2i", 0.4828, 0.797, 0.4939], ["N", "2i", 0.0884, 0.2073, 0.3773], ["N", "2i", 0.2333, 0.1974, 0.2829]], "relaxed_in": "r²SCAN+rVV10", "starting_structure": "a measured one from the Crystallography Open Database"}, "values": {"electron_mass_mₑ": 3.4, "electron_masses_by_direction_mₑ": {"at 9° from a": 1.5, "at 19° from [1−1−1]": 8.2, "at 13° from [1−11]": 13}, "electron_density_of_states_mass_mₑ": 3.7, "effective_density_of_conduction_states_at_300_K_per_cm3": 1.8e+20, "conduction_bottom_at": "Γ", "distance_to_the_next_conduction_band_eV": 0.24, "hole_mass_mₑ": 5.4, "hole_masses_by_direction_mₑ": {"at 11° from a": 2.7, "at 14° from c": 7.4, "at 8° from the normal to the ac plane": 22}, "hole_density_of_states_mass_mₑ": 4.7, "effective_density_of_valence_states_at_300_K_per_cm3": 2.6e+20, "valence_top_at": "zone-boundary point k = (0.5, 0, −0.5)", "distance_to_the_next_valence_band_eV": 0.15}, "ground_state": {"method": "r²SCAN+rVV10", "program": "dft", "energy_above_hull_meV_per_atom": 154, "magnetic_order": "none"}, "notes_on_the_results": {"notes": ["The remaining notes are on the crystal's structure and ground state.", "Its volume ends 8% smaller than in the measured structure from which it began. The calculation leaves out thermal and zero-point expansion."], "on_the_method": {"known_error": "We have no test on crystals of molecules or on bands as narrow as its electrons' and holes', whose masses depend strongly on the functional, and whose real carriers often hop as small polarons."}}, "run_times": {"this_property": ["r²SCAN+rVV10 single point with band energies, 5 runs (50 atoms, 24 k-points): from 8 s (bands at 54 k-points) to 25 s (bands at 320 k-points) on 16 vCPUs (AMD EPYC), summing to 83 s.", "BoltzTraP2, band interpolation and Boltzmann transport (50 atoms, 6 bands, 385 irreducible k-points): 5 s on 4 vCPUs (AMD EPYC).", "Together these used 22 vCPU-minutes."]}}